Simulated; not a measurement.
{"formula": "FePt3", "space_group": "Cmmm", "property": "electric field gradients and quadrupole couplings", "method": {"name": "r²SCAN", "program": "dft", "known_error": "These runs use the DFT code's usual PAW data, as the ground state did."}, "notes": ["The gradients are for atoms at rest. Vzz is the tensor's principal value of largest size. A site's number counts its element's sites in the structure's order.", "Spin–orbit coupling is left out, which can move the gradients at and beside Pt. In our tests it moved some heavy elements' by next to nothing, and Bi's in Bi₂Se₃ by over half.", "The gradients are those of the magnetic state, whose order, uneven filling of the orbitals or slight distortion can give a site a gradient or an asymmetry that the structure's symmetry forbids. Where it makes a site's atoms differ, the largest is given.", "The remaining notes are on the crystal's structure and ground state.", "r²SCAN puts the magnetic metals Cr, Fe and Co too low in energy beside many of their compounds, so one that has been made can seem unstable, most of all where that element is among its competing phases.", "r²SCAN can give a metal moments that are too large, or that the real one lacks, and can choose the wrong order."], "caution": "Some of these results are doubtful; see the notes after them.", "structure": {"cell": {"a": 5.472, "b": 7.787, "c": 2.765}, "sites": [["Fe", "2a", 0, 0, 0], ["Pt", "2b", 0.5, 0, 0], ["Pt", "4f", 0.25, 0.25, 0.5]], "relaxed_in": "r²SCAN", "starting_structure": "a calculated one from the Alexandria database"}, "values": {"sites": {"Fe": {"Vzz_1e21_V_per_m2": -4.26, "asymmetry": 0.46}, "Pt1": {"Vzz_1e21_V_per_m2": 5.48, "asymmetry": 0.16, "Vzz_axis": "along a (towards a neighbouring Fe)"}, "Pt2": {"Vzz_1e21_V_per_m2": 6.35, "asymmetry": 0.72, "Vzz_axis": "at 61° to its shortest bond (to Pt)"}}}, "ground_state": {"method": "r²SCAN", "program": "dft", "energy_above_hull_meV_per_atom": 79, "magnetic_order": "ferromagnetic"}, "notes_on_the_results": {"notes": ["By Löwdin's projections in the DFT code, Pt1's d orbitals hold 8.96 electrons, and dxy + dx²−y² − (dxz + dyz)/2 − dz² is −0.03, with z along the axis of Vzz; Pt2's d orbitals hold 9.02 electrons, and dxy + dx²−y² − (dxz + dyz)/2 − dz² is −0.06, with z along the axis of Vzz. These counts move charge from anions to cations, so they compare only between sites with like neighbours, and to about 0.03 electron. A positive imbalance makes Vzz more positive, but uneven p orbitals, which aren't counted, often outweigh it.", "The gradient at Pt1 and Pt2 is what is left of large parts that cancel.", "At Fe, a coarser mesh of k-points may change the gradient by up to a quarter, or by 0.04 × 10²¹ V/m² where it is small.", "We haven't compared a gradient at Pt1 and Pt2 with measurement, so the known error doesn't cover it.", "The remaining notes are on the crystal's structure and ground state.", "The crystal lies 79 meV per atom above another structure of this formula, a measured one (COD 9013737) in space group Pm-3m."]}, "run_times": {"this_property": ["r²SCAN single point with electric field gradients (4 atoms, 17,640 k-points, spin-polarised): 1.9 min on 16 vCPUs (Intel Xeon).", "r²SCAN single point with electric field gradients on a coarser k-mesh as a check (4 atoms, 6,750 k-points, spin-polarised): 40 s on 16 vCPUs (Intel Xeon).", "r²SCAN single point (4 atoms, 3,456 k-points, spin-polarised): 52 s on 16 vCPUs (Intel Xeon).", "Together these used 55 vCPU-minutes."]}}